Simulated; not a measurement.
{"formula": "FePt", "space_group": "P4/mmm", "property": "relaxed structure and ground state", "method": {"name": "r²SCAN+D4", "program": "dft", "in_general": "The crystal is relaxed with density functional theory in a plane-wave PAW code, using r²SCAN+D4, with spin. That is r²SCAN, a meta-GGA functional, with the D4 correction for dispersion forces. DFT starts from a learned potential's guess (PET-MAD or PET-OMat) where that lies near the starting structure, and from the starting structure too where the guess goes far. A few collinear magnetic orders are tried wherever a moment survives, and the relaxation keeps the starting symmetry unless such an order lowers it. All this is at 0 K, for perfectly ordered crystals, without zero-point energy, spin–orbit coupling or a Hubbard U. D4 adds an attraction between pairs of atoms, whose strength goes by their elements, their numbers of neighbours and their estimated charges, and a term for triples. For many elements the pairs' strength can change abruptly with the number of neighbours, which put steps of up to 40 meV per atom in the energies of their measured crystals as we scaled the cells. Such steps turned up with Be, Na, Mg, K, Ca, Cr, Mn, Fe, Co, Ni, Rb, Sr, Tc, Ru, Pd, In, Sn, Cs, Ba, Eu, Re, Os, Tl and Pb, though seldom with some of them. Smaller ones, of up to about 7 meV per atom, also turned up with some of the other elements, most often Mo and W.", "caveats": ["In our tests, without D4, r²SCAN made most magnetic metals' net moments too large, a few by over half. A weak moment can be several times too large, and even a large one may not be real.", "r²SCAN puts the magnetic metals Cr, Fe and Co too low in energy beside many of their compounds, so one that has been made can seem unstable, most of all where that element is among its competing phases. In our tests, the formation energies of CoSb, Co₂P, Zr₂Co, HfCo₂, FeGe, FeSi and Cr₃Si lay about 0.1 to 0.2 eV per atom above measured ones, but those of Pt's alloys with Cr or Fe (CrPt₃, FePt, FePt₃ and Fe₃Pt) lay about as far below."]}, "notes": ["r²SCAN puts the magnetic metals Cr, Fe and Co too low in energy beside many of their compounds, so one that has been made can seem unstable, most of all where that element is among its competing phases. In our tests, the formation energies of CoSb, Co₂P, Zr₂Co, HfCo₂, FeGe, FeSi and Cr₃Si lay about 0.1 to 0.2 eV per atom above measured ones, but those of Pt's alloys with Cr or Fe (CrPt₃, FePt, FePt₃ and Fe₃Pt) lay about as far below.", "In our tests, without D4, r²SCAN made most magnetic metals' net moments too large, a few by over half. A weak moment can be several times too large, and even a large one may not be real.", "The dispersion term of r²SCAN+D4 can change abruptly with an atom's number of neighbours. As we scaled measured crystals' cells, this put steps of up to 39 meV per atom in the energies of some with Fe. We didn't check this crystal or its elements' references for such a step. One could make its cell and energy wrong."], "structure": {"cell": {"a": 2.725, "c": 3.716}, "sites": [["Fe", "1a", 0, 0, 0], ["Pt", "1d", 0.5, 0.5, 0.5]], "relaxed_in": "r²SCAN+D4", "starting_structure": "a measured one from the Crystallography Open Database", "before_relaxation": {"space_group": "P4/mmm", "cell": {"a": 2.722, "c": 3.7}, "sites": [["Fe", "1a", 0, 0, 0], ["Pt", "1d", 0.5, 0.5, 0.5]]}}, "values": {"volume_Å3_per_atom": 13.8, "density_g_per_cm3": 15.1, "formation_energy_eV_per_atom": -0.334, "band_gap_eV": 0.0, "magnetic_order": "ferromagnetic", "net_spin_moment_μB_per_formula_unit": 3.55, "largest_atomic_spin_moment_μB": 3.28}, "measured": ["Measured at an unlisted temperature: a = 2.722 Å and c = 3.700 Å (Yuasa et al., Journal of the Physical Society of Japan 63, 3129, 1994; COD 1540807). The relaxed volume is 0.7% larger."], "notes_on_the_results": {"notes": ["Relaxed FePt: space group P4/mmm, 2 atoms in the primitive cell, 13.80 Å³ per atom, 15.10 g/cm³", "Neighbours: Fe has 8 Pt at 2.68 Å and 4 Fe at 2.73 Å [cuboctahedron]. Pt has 8 Fe at 2.68 Å and 4 Pt at 2.73 Å [cuboctahedron].", "Formation energy: −0.334 eV per atom, from ferromagnetic bcc Fe (space group Im-3m) and fcc Pt (space group Fm-3m).", "Magnetism: ferromagnetic, with a net moment of 3.55 μB per formula unit (μ₀M = 1.498 T). The moments within atomic spheres, whose radii are about 0.4 of each atom's shortest bond and so grow with it, are Fe 3.28, Pt 0.40 μB.", "This is the lowest state found from ten collinear starts. On the structure relaxed from parallel spins, rougher runs with fewer k-points give the states these energies in meV per Fe, by the share of Fe–Fe pairs that are opposed: parallel, 0; none at 2.72 Å, half at 3.72 Å and none at 3.85 Å, +25; none at 2.72 Å, all at 3.72 Å and none at 3.85 Å, +26; half at 2.72 Å, none at 3.72 Å and all at 3.85 Å, +55; all at 2.72 Å, all at 3.72 Å and none at 3.85 Å, +85. With each relaxed and with the full k-points, the best other state lies 24 meV per Fe higher. The list leaves out further states, from +169 up.", "Band gap (r²SCAN+D4): none, so it is a metal. The density of states at the Fermi level, averaged over about 0.1 eV, is 0.61 per eV per atom. Its spin polarisation is 55%, in favour of the minority spin."]}, "run_times": {"this_calculation": ["r²SCAN+D4 single point, 14 runs: from 5 s (2 atoms, 1,936 k-points, light settings) to 44 s (8 atoms, 504 k-points, spin-polarised, light settings) on 4 vCPUs (Intel Xeon), summing to 4.5 min.", "r²SCAN+D4 relaxation, 3 runs (spin-polarised): from 25 s (4 atoms, 726 k-points, 4 steps) to 1.9 min (4 atoms, 686 k-points, 6 steps) on 4 vCPUs (Intel Xeon), summing to 3.5 min.", "r²SCAN+D4 relaxation, 4 runs (spin-polarised): from 15 s (4 atoms, 700 k-points, 7 steps) to 22 s (2 atoms, 7,776 k-points, 5 steps) on 16 vCPUs (AMD EPYC), summing to 74 s.", "r²SCAN+D4 single point with band energies (2 atoms, 7,776 k-points, bands at 603 k-points, spin-polarised): 56 s on 4 vCPUs (Intel Xeon).", "Together these used 55 vCPU-minutes."]}}